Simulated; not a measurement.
{"material": "amorphous SiO₂/largely crystalline HfO₂ with an oxide layer of 75% Ge and 25% Po", "family": "dipole layers between amorphous silica and largely crystalline hafnia", "design": {"dopant": "Po", "codopant": "Ge", "share": 75}, "added_cations_1e14_per_cm2": {"Ge": 5.44, "Po": 1.81}, "method": "Learned potentials made this structure. NEP89 quenched the two films, and PET-MAD relaxed them, and then, with every mass set to 25 u, melted the middle of the stack at 5000 K, held it at 3200 K for 4.5 ps, cooled it to 1400 K in 9 ps and then to 100 K, and relaxed it. r²SCAN at 500 eV (PAW, Γ point, dipole correction) then relaxed it for up to 12 steps, towards 0.12 eV/Å. Atoms tagged 0 stayed where the potentials put them, and those tagged 2 moved as one body. The undoped stacks' and crystalline oxides' values were calculated beforehand in the DFT code, with the same PAW files. A threshold shift is the vacuum step of a blank, which is the same stack with a layer of HfO₂, less this stack's.", "check_against_measurements": "This method missed its check: for six elements, differences between mean shifts were 0.32 V off, where 0.25 was allowed and predicting no change gives 0.44. That supports a large change's direction, and not its size. The other quantities are unchecked. No measured shift was compared for Ge. No measured shift was compared for Po.", "limits": "There is no silicon channel, gate metal or fixed charge, and the layer was put at the interface by hand. The potentials have no explicit long-range electrostatics. PET-MAD's energies favour large dipoles more than r²SCAN's do, so it probably exaggerates differences between layers. The slab's free faces can set its gap. The melt's height is fixed by an assumed volume for each oxide, which the added thickness mostly repeats.", "note": "This is one small glass. Its step scatters from glass to glass by 0.6 to 1.2 V, depending on the layer, so only the mean of many is a prediction. A state's shares are as the DFT code divides it among the atoms, and another division would give other shares.", "zero_of_the_shifts": "The blank only adds HfO₂ to HfO₂, which should shift nothing, yet its vacuum step lies 0.26 ± 0.05 V from that of the stack with no layer, for an unknown cause. So the zero of these shifts is unsure by about that much, and those from the blank were mostly more negative than the measured ones.", "threshold_shift_of_all_cells_V": {"mean": -0.609, "standard_error": 0.074, "cells": 126, "mean_from_the_stack_with_no_layer": -0.348}, "r2SCAN": {"vacuum_step_hafnia_less_silica_eV": -0.579, "slab_gap_eV": 3.441, "highest_filled_state_shares": {"Si": 0.02, "O": 0.89, "Hf": 0.0, "Po": 0.07, "Ge": 0.01}, "lowest_empty_state_shares": {"Si": 0.03, "O": 0.45, "Hf": 0.09, "Po": 0.4, "Ge": 0.04}, "threshold_shift_V": -0.687, "largest_force_left_eV_per_angstrom": 0.068, "dopants": {"Ge": {"effective_coordination_number": 4.57, "oxygen_bond_angstrom": 1.809, "share_of_its_oxygens_on_Si": 0.27, "share_of_its_oxygens_on_Hf": 0.62}, "Po": {"effective_coordination_number": 3.99, "oxygen_bond_angstrom": 2.112, "share_of_its_oxygens_on_Si": 0.56, "share_of_its_oxygens_on_Hf": 0.22}}, "Si_O_Si_bridges": 41, "oxygens_on_one_Si": 13, "O_O_bonds": 0}, "structure_from_the_learned_potentials": {"cell_angstrom": [10.5, 10.5, 29.0], "elements": "Si O Si O O O O O O Si O O Si O O O Si O O O Si O O O Si O O O O O Si O Si Si Si Si Si Si O O O O O Si Si O O O Si O O Si O Si Si O O Si O Si O O O O Si O O O O O Si O O O O Hf O O O O Hf O O Hf O Hf Hf O O O O O Hf O Hf O Hf O Hf Hf Hf O Hf O Hf O Hf O Hf O O Hf O O Hf O Hf O O O O O O Hf Hf Hf Hf O O O O Hf O O O O O O O O O Hf O O O Po Ge O O O O O O O Ge O O O O Ge O O O O Ge Ge Po Ge", "tags": "110101100111101110000000111110101111000111001001001010011001101110010001122221121222121211112112111212122211222112112211121112211222222211112212111111111111111111111111", "positions_angstrom": [[8.347, 1.093, 14.083], [9.157, 0.079, 15.043], [9.562, 9.841, 6.437], [1.34, 3.151, 12.302], [8.583, 8.67, 5.829], [9.467, 3.73, 11.601], [9.284, 2.41, 13.932], [3.155, 3.699, 7.992], [9.185, 4.072, 5.732], [4.764, 6.76, 10.372], [2.326, 9.501, 10.405], [0.256, 8.133, 11.468], [7.623, 7.727, 9.692], [2.905, 9.26, 7.725], [5.682, 10.373, 12.001], [6.202, 3.031, 10.344], [2.643, 8.52, 9.174], [1.441, 1.63, 7.428], [7.373, 2.01, 5.912], [2.531, 6.176, 7.442], [7.741, 3.559, 6.363], [5.068, 5.57, 7.722], [2.299, 7.861, 5.501], [6.284, 1.317, 8.183], [1.48, 9.175, 11.766], [1.1, 3.095, 9.714], [9.12, 7.023, 9.773], [4.124, 7.911, 9.417], [6.792, 8.62, 15.892], [8.574, 0.166, 7.454], [7.168, 9.802, 12.069], [7.752, 3.458, 8.019], [3.664, 7.451, 13.252], [6.721, 2.652, 8.965], [6.858, 5.041, 14.702], [7.571, 7.895, 14.606], [7.122, 0.737, 6.927], [2.515, 6.272, 5.824], [0.587, 4.054, 7.447], [2.391, 8.401, 12.868], [6.779, 6.55, 14.186], [3.846, 5.475, 9.856], [2.121, 0.061, 5.524], [1.067, 1.28, 5.859], [9.037, 3.82, 13.182], [4.037, 5.784, 5.347], [10.129, 0.573, 5.524], [1.337, 7.494, 9.224], [3.575, 5.255, 8.276], [0.416, 9.106, 6.949], [7.431, 4.134, 13.465], [7.108, 8.424, 6.528], [9.295, 9.435, 17.981], [5.492, 5.781, 6.161], [1.964, 9.177, 6.398], [7.607, 9.058, 10.651], [4.649, 8.402, 14.112], [1.657, 3.068, 8.164], [7.347, 8.009, 8.087], [0.537, 3.879, 11.062], [0.641, 5.492, 10.768], [6.373, 9.893, 6.368], [4.465, 7.054, 11.907], [7.875, 5.019, 15.987], [0.185, 7.006, 10.297], [0.985, 2.749, 5.15], [1.237, 5.369, 5.276], [8.108, 0.586, 12.551], [6.233, 7.219, 5.895], [6.572, 4.59, 5.835], [0.334, 4.105, 5.847], [6.388, 6.74, 10.143], [9.538, 1.484, 18.186], [2.478, 8.166, 22.03], [0.715, 3.233, 23.845], [4.226, 7.053, 22.317], [5.972, 5.646, 21.831], [2.61, 3.83, 18.366], [5.435, 8.929, 19.198], [7.731, 0.426, 23.782], [2.883, 1.798, 15.901], [4.222, 3.237, 23.843], [0.721, 0.424, 23.788], [4.22, 1.802, 22.318], [9.13, 6.908, 18.002], [0.726, 7.05, 22.323], [9.637, 5.535, 19.559], [7.718, 3.236, 23.841], [6.916, 1.437, 14.832], [0.782, 1.526, 20.165], [2.883, 3.933, 15.647], [4.237, 6.653, 20.177], [9.469, 4.386, 23.418], [2.285, 1.047, 18.036], [7.54, 8.205, 18.49], [2.465, 0.39, 21.833], [9.418, 0.153, 19.737], [0.574, 9.532, 19.818], [6.132, 5.535, 19.768], [2.468, 4.385, 23.418], [2.426, 0.038, 19.706], [5.97, 2.917, 22.023], [10.352, 0.303, 16.54], [4.219, 5.677, 23.784], [0.716, 1.799, 22.316], [4.233, 8.485, 23.845], [6.017, 0.289, 19.661], [5.381, 4.652, 15.305], [5.972, 4.387, 23.412], [7.726, 8.486, 23.843], [5.977, 8.169, 22.022], [0.607, 8.144, 18.282], [3.52, 6.134, 17.926], [9.47, 5.646, 21.837], [2.253, 5.589, 19.533], [3.248, 6.09, 14.053], [9.48, 9.638, 23.414], [9.48, 8.167, 22.03], [7.73, 1.697, 19.988], [9.069, 7.519, 15.159], [7.733, 9.568, 20.006], [0.731, 8.482, 23.85], [6.562, 0.292, 17.731], [4.278, 4.381, 17.254], [0.915, 2.748, 18.496], [7.722, 1.802, 22.312], [5.979, 9.635, 23.413], [7.805, 6.897, 20.147], [3.411, 1.424, 11.744], [5.974, 0.393, 21.831], [7.718, 5.678, 23.79], [7.726, 7.053, 22.317], [4.223, 0.426, 23.786], [2.468, 2.914, 22.033], [9.475, 0.392, 21.827], [2.463, 5.641, 21.835], [7.168, 2.772, 17.18], [0.971, 6.151, 18.014], [5.207, 4.068, 18.968], [4.644, 2.37, 16.916], [0.72, 5.674, 23.795], [2.478, 9.635, 23.418], [4.213, 1.053, 20.127], [9.469, 2.92, 22.025], [0.714, 4.273, 19.983], [5.186, 2.09, 12.463], [4.273, 7.715, 18.481], [9.659, 3.963, 18.031], [0.653, 6.898, 20.24], [6.063, 6.761, 18.155], [4.086, 8.307, 16.824], [1.923, 1.053, 14.345], [0.894, 0.138, 12.151], [9.89, 4.986, 13.935], [6.109, 1.436, 16.457], [2.697, 8.582, 19.0], [4.504, 4.166, 12.522], [4.718, 0.281, 15.742], [7.856, 4.342, 19.639], [8.197, 2.904, 18.547], [0.84, 2.118, 16.453], [7.531, 8.768, 13.281], [1.018, 9.251, 16.692], [4.123, 2.434, 14.244], [3.869, 4.385, 14.148], [5.04, 9.065, 15.649], [9.766, 5.72, 15.898], [1.9, 1.49, 12.661]]}, "structure_after_r2SCAN": {"cell_angstrom": [10.5, 10.5, 29.0], "elements": "Si O Si O O O O O O Si O O Si O O O Si O O O Si O O O Si O O O O O Si O Si Si Si Si Si Si O O O O O Si Si O O O Si O O Si O Si Si O O Si O Si O O O O Si O O O O O Si O O O O Hf O O O O Hf O O Hf O Hf Hf O O O O O Hf O Hf O Hf O Hf Hf Hf O Hf O Hf O Hf O Hf O O Hf O O Hf O Hf O O O O O O Hf Hf Hf Hf O O O O Hf O O O O O O O O O Hf O O O Po Ge O O O O O O O Ge O O O O Ge O O O O Ge Ge Po Ge", "tags": "110101100111101110000000111110101111000111001001001010011001101110010001122221121222121211112112111212122211222112112211121112211222222211112212111111111111111111111111", "positions_angstrom": [[8.536, 1.214, 13.831], [9.367, 0.206, 14.775], [9.562, 9.841, 6.437], [1.406, 3.25, 12.257], [8.583, 8.67, 5.829], [9.521, 3.799, 11.452], [9.441, 2.555, 13.78], [3.155, 3.699, 7.992], [9.185, 4.072, 5.732], [4.798, 6.784, 10.32], [2.454, 9.49, 10.415], [0.321, 8.199, 11.441], [7.663, 7.756, 9.672], [2.905, 9.26, 7.725], [5.832, 10.62, 11.768], [6.035, 3.186, 10.196], [2.698, 8.521, 9.162], [1.441, 1.63, 7.428], [7.373, 2.01, 5.912], [2.531, 6.176, 7.442], [7.741, 3.559, 6.363], [5.068, 5.57, 7.722], [2.299, 7.861, 5.501], [6.284, 1.317, 8.183], [1.534, 9.255, 11.742], [1.13, 3.101, 9.701], [9.16, 7.057, 9.773], [4.181, 7.887, 9.296], [7.016, 8.772, 15.677], [8.574, 0.166, 7.454], [7.291, 9.999, 11.866], [7.752, 3.458, 8.019], [3.732, 7.628, 13.183], [6.659, 2.693, 8.905], [7.049, 5.251, 14.519], [7.784, 8.075, 14.372], [7.122, 0.737, 6.927], [2.515, 6.272, 5.824], [0.587, 4.054, 7.447], [2.412, 8.546, 12.904], [6.99, 6.735, 13.926], [3.863, 5.49, 9.85], [2.121, 0.061, 5.524], [1.067, 1.28, 5.859], [9.154, 3.96, 13.041], [4.037, 5.784, 5.347], [10.129, 0.573, 5.524], [1.361, 7.551, 9.193], [3.575, 5.255, 8.276], [0.416, 9.106, 6.949], [7.554, 4.262, 13.321], [7.108, 8.424, 6.528], [9.617, 9.641, 17.681], [5.492, 5.781, 6.161], [1.964, 9.177, 6.398], [7.685, 9.157, 10.503], [4.815, 8.604, 13.88], [1.657, 3.068, 8.164], [7.347, 8.009, 8.087], [0.602, 3.949, 11.006], [0.724, 5.557, 10.716], [6.373, 9.893, 6.368], [4.42, 7.198, 11.797], [8.077, 5.281, 15.791], [0.23, 7.064, 10.279], [0.985, 2.749, 5.15], [1.237, 5.369, 5.276], [8.294, 0.761, 12.28], [6.233, 7.219, 5.895], [6.572, 4.59, 5.835], [0.334, 4.105, 5.847], [6.432, 6.779, 10.163], [9.844, 1.69, 17.902], [2.816, 8.372, 21.726], [1.053, 3.439, 23.541], [4.565, 7.258, 22.013], [6.31, 5.852, 21.527], [2.936, 3.999, 18.19], [5.754, 9.127, 18.896], [8.069, 0.632, 23.478], [3.158, 1.909, 15.698], [4.561, 3.443, 23.54], [1.059, 0.63, 23.484], [4.558, 2.007, 22.015], [9.418, 7.116, 17.655], [1.065, 7.256, 22.02], [9.951, 5.756, 19.244], [8.056, 3.441, 23.537], [7.086, 1.518, 14.538], [1.114, 1.724, 19.862], [3.094, 4.075, 15.5], [4.574, 6.868, 19.895], [9.807, 4.591, 23.114], [2.623, 1.252, 17.753], [7.832, 8.423, 18.175], [2.803, 0.595, 21.53], [9.732, 0.347, 19.441], [0.89, 9.737, 19.518], [6.48, 5.736, 19.474], [2.807, 4.59, 23.115], [2.746, 0.245, 19.423], [6.308, 3.123, 21.72], [10.631, 0.49, 16.216], [4.557, 5.882, 23.481], [1.055, 2.005, 22.012], [4.571, 8.69, 23.541], [6.342, 0.483, 19.38], [5.572, 4.874, 15.107], [6.31, 4.592, 23.109], [8.064, 8.691, 23.539], [6.315, 8.375, 21.718], [0.941, 8.366, 17.984], [3.814, 6.3, 17.682], [9.808, 5.851, 21.534], [2.553, 5.778, 19.267], [3.376, 6.27, 14.001], [9.818, 9.843, 23.11], [9.818, 8.373, 21.726], [8.047, 1.904, 19.683], [9.295, 7.707, 14.85], [8.053, 9.766, 19.706], [1.069, 8.688, 23.547], [6.899, 0.46, 17.446], [4.56, 4.533, 17.045], [1.217, 2.959, 18.216], [8.06, 2.007, 22.008], [6.318, 9.84, 23.11], [8.142, 7.097, 19.833], [3.484, 1.594, 11.569], [6.312, 0.598, 21.527], [8.056, 5.884, 23.487], [8.065, 7.258, 22.014], [4.561, 0.632, 23.483], [2.806, 3.119, 21.729], [9.813, 0.598, 21.523], [2.801, 5.847, 21.531], [7.519, 2.924, 16.823], [1.249, 6.345, 17.737], [5.567, 4.249, 18.709], [4.948, 2.539, 16.683], [1.059, 5.88, 23.492], [2.816, 9.841, 23.115], [4.542, 1.241, 19.824], [9.807, 3.125, 21.721], [0.989, 4.474, 19.695], [5.26, 2.27, 12.269], [4.583, 7.888, 18.233], [9.971, 4.184, 17.686], [0.969, 7.11, 19.937], [6.369, 6.956, 17.864], [4.337, 8.439, 16.572], [2.134, 1.089, 14.188], [0.964, 0.254, 12.018], [10.019, 5.142, 13.72], [6.388, 1.6, 16.201], [3.01, 8.788, 18.721], [4.592, 4.36, 12.374], [4.95, 0.435, 15.542], [8.189, 4.536, 19.308], [8.52, 3.097, 18.214], [1.123, 2.299, 16.202], [7.643, 9.012, 13.104], [1.331, 9.468, 16.384], [4.312, 2.591, 14.073], [4.021, 4.578, 14.012], [5.268, 9.23, 15.416], [9.974, 5.946, 15.659], [2.005, 1.588, 12.529]]}, "run_times": ["melt and quench of 2 cells with the learned potential PET-MAD, 64 runs (168 atoms): 3,401 to 5,595 s each on 4 vCPUs (AMD EPYC, Intel Xeon).", "r²SCAN relaxation, 128 runs (168 atoms): 415 to 2,333 s each on 16 vCPUs (AMD EPYC, Intel Xeon).", "HSE06 single point, 4 runs (168 atoms): 967 to 1,011 s each on 16 vCPUs (AMD EPYC)."]}